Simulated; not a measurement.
{"formula": "LaSc2Ir2", "space_group": "I4/mmm", "property": "relaxed structure and formation energy", "method": {"name": "r²SCAN", "program": "our DFT code", "known_error": "On alloys and other crystals with few anions or none in our tests, it missed measured formation enthalpies by 0.05 eV per atom and volumes by 1.5% on average. Its competing phases and elements may have used any of our builds. Put on one zero, their energies agreed within 0.13 meV per atom in nine of ten, but about one magnetic run in fifty ended in another state."}, "notes": ["A learned potential took the relaxation's first steps, and DFT finished it. No distortion of lower symmetry was looked for, except any that an order of spins or orbitals brings, so the crystal may be unstable against one.", "The values with spin–orbit coupling rest on a further run, with no atom moved. All the others leave it out. In our tests on six compounds, our DFT code and VASP differed by 0.01 eV per atom on average in the coupling's effect on the formation energy.", "The hull is built from a list of measured and predicted phases of these elements, in the same method. Most of those were relaxed by a learned potential and then loosely by DFT, which in a few left the potential's cell as it was.", "In our tests the cohesive energies of 22 transition metals missed by 0.4 eV per atom on average, and a compound carries its elements' errors in proportion.", "The states at the Fermi level are averaged over about 0.1 eV.", "The formation energy is relative to double hcp La, hcp Sc (ferromagnetic in r²SCAN, unlike the real metal; the moments lower that metal by about 40 meV per Sc atom) and fcc Ir.", "Our list of phases has no other structure of this formula, so none was compared."], "caution": "Some of these results are doubtful; see the notes after them.", "values": {"formation_energy_eV_per_atom": -0.878, "energy_above_hull_meV_per_atom": 36, "cohesive_energy_eV_per_atom": 6.12, "band_gap_eV": 0.0, "states_at_fermi_level_per_eV_per_atom": 0.59, "unenhanced_sommerfeld_coefficient_mJ_per_K2_per_mol_of_atoms": 1.39, "density_g_per_cm3": 9.25, "volume_Å3_per_atom": 22.02, "magnetic_order": "none", "formation_energy_with_spin_orbit_eV_per_atom": -0.867, "band_gap_with_spin_orbit_eV": 0.0, "states_at_fermi_level_with_spin_orbit_per_eV_per_atom": 0.64, "dimensions_of_bonding": 3, "is_polar": false, "nearest_neighbours_Å": {"Ir–Ir": 2.64, "Sc–Ir": 2.71, "La–Ir": 3.32}, "neighbours": {"La": "8 Ir at 3.32 Å and 8 Sc at 3.66 Å", "Sc": "4 Ir at 2.71 Å, 4 Sc at 3.05 Å and 4 La at 3.66 Å [distorted cuboctahedron]", "Ir": "1 Ir at 2.64 Å, 4 Sc at 2.71 Å and 4 La at 3.32 Å"}, "lowest_mixture_of_other_formulas": [{"formula": "ScIr", "space_group": "Pm-3m", "share_of_atoms": 0.531, "formation_energy_eV_per_atom": -1.122, "structure_is_from": "the Materials Project"}, {"formula": "La7Ir3", "space_group": "P6_3mc", "share_of_atoms": 0.286, "formation_energy_eV_per_atom": -0.635, "structure_is_from": "the Materials Project"}, {"formula": "Sc11Ir4", "space_group": "Fm-3m", "share_of_atoms": 0.184, "formation_energy_eV_per_atom": -0.746, "structure_is_from": "the Materials Project"}], "energy_above_that_mixture_meV_per_atom": 36}, "structure": {"cell": {"a": 4.312, "c": 11.84}, "sites": [["La", "2a", 0, 0, 0], ["Sc", "4d", 0, 0.5, 0.25], ["Ir", "4e", 0, 0, 0.3885]], "relaxed_in": "r²SCAN", "before_relaxation": {"source": "a calculated one from the Alexandria database", "space_group": "I4/mmm", "cell": {"a": 4.311, "c": 11.941}, "sites": [["La", "2a", 0, 0, 0], ["Sc", "4d", 0, 0.5, 0.25], ["Ir", "4e", 0, 0, 0.3884]]}}, "notes_on_the_results": {"notes": ["In a separate calculation of its elastic constants at 0 K, a strain lowered the structure's energy, so it came out mechanically unstable. These values are for it undistorted.", "The relaxed crystal is itself among the listed phases, one from Alexandria.", "No lower state came from starting with parallel spins."]}, "run_times": {"relaxation_and_ground_state": ["The learned potential PET-MAD, first guess at the structure, which DFT may not use (5 atoms): 9 s on 4 vCPUs (AMD EPYC).", "Our DFT code, r²SCAN single point, 5 runs (5 atoms): from 9 s (288 k-points, light settings) to 12 s (864 k-points) on 4 vCPUs (AMD EPYC), summing to 52 s.", "Our DFT code, r²SCAN relaxation (5 atoms, 400 k-points, 5 steps): 13 s on 4 vCPUs (AMD EPYC).", "Our DFT code, r²SCAN single point with band energies (5 atoms, 400 k-points, bands at 184 k-points): 17 s on 4 vCPUs (AMD EPYC).", "Our DFT code, r²SCAN single point with density of states (5 atoms, 243 k-points, 1,944-point k-mesh for the density of states): 16 s on 4 vCPUs (AMD EPYC).", "Our DFT code, r²SCAN+SOC single point with density of states (5 atoms, 243 k-points, 1,944-point k-mesh for the density of states): 17 s on 16 vCPUs (AMD EPYC).", "Together these used 12 vCPU-minutes."]}}